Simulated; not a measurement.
{"formula": "Ba3Hf2S7", "space_group": "I4/mmm", "property": "surface energy and band edges", "of": {"face": "(0 0 1)", "termination": "S, with Ba at 0.41 Å beneath it as cut"}, "method": {"name": "r²SCAN+rVV10 on a slab, with HSE06 for the band edges that are marked so", "program": "dft", "known_error": "In our tests on ten faces, ionisation energies were on average 0.4 eV off in HSE06 and 0.8 in r²SCAN, and up to 1.1 and 1.7 too low (MgO), and seven faces' affinities 0.3 and 0.4 eV off on average, and up to 0.9 and 1.2; the surface energy is untested."}, "notes": ["The band edges are the crystal's own, and leave out the face's states in the gap.", "The cut breaks 8.2 Ba–S (3.09 Å) bonds per nm², for the two new faces together.", "The slab is bare and stoichiometric. A learned potential (PET-OMat) chose its cut and starting positions, from which r²SCAN+rVV10 relaxed it, with its middle held. A reconstruction may have been missed.", "The values leave out spin–orbit coupling."], "caution": "The crystal's structure or ground state is in some doubt; see the notes after the results.", "values": {"surface_energy_J_per_m2": 0.47, "ionisation_energy_eV": 4.39, "electron_affinity_eV": 3.37, "ionisation_energy_hse06_eV": 4.69, "electron_affinity_hse06_eV": 3.19, "gap_at_face_eV": 0.86, "empty_surface_states_below_conduction_bottom_eV": 0.16, "tensile_surface_stress_averaged_over_directions_N_per_m": 0.5, "outer_atoms_move_out_from_slab_middle_A": {"S": 0.01}}, "structure": {"cell": {"a": 4.954, "c": 25.551}, "sites": [["Ba", "2a", 0, 0, 0], ["Ba", "4e", 0, 0, 0.1814], ["Hf", "4e", 0, 0, 0.4002], ["S", "2b", 0, 0, 0.5], ["S", "4e", 0, 0, 0.3024], ["S", "8g", 0, 0.5, 0.0958]], "relaxed_in": "r²SCAN+rVV10", "starting_structure": "a calculated one from the Alexandria database", "slab": {"atoms": 24, "thickness_A": 25.6, "surface_cell": {"a": 4.95, "b": 4.95, "gamma": 90.0}}}, "ground_state": {"method": "r²SCAN+rVV10", "program": "dft", "energy_above_hull_meV_per_atom": 5, "magnetic_order": "none"}, "notes_on_the_results": {"notes": ["The remaining notes are on the crystal's structure and ground state.", "At its size, the gap in r²SCAN+rVV10 is typically 20 to 40% too narrow, by our tests, and can be under half the real one."]}, "run_times": {"this_property": ["The learned potential PET-OMat, first guess at the structure, which DFT may not use (12 atoms): 10 s on 4 vCPUs (AMD EPYC).", "The learned potential PET-OMat, screening and relaxations of candidate slabs, 3 runs (at most 128 atoms): from 72 s (1 face) to 8.2 min (14 faces) on 16 vCPUs (AMD EPYC), summing to 12 min.", "r²SCAN+rVV10 relaxation in a fixed cell (12 atoms, 16 k-points, cell with vacuum, 5 steps): 20 s on 4 vCPUs (AMD EPYC).", "r²SCAN+rVV10 relaxation in a fixed cell, 7 runs (cell with vacuum): from 11 s (24 atoms, 16 k-points, 2 steps) to 2.8 min (120 atoms, 4 k-points, 8 steps) on 16 vCPUs (AMD EPYC), summing to 9.3 min.", "r²SCAN+rVV10 single point, 4 runs (12 atoms): from 12 s (25 k-points, cell with vacuum) to 15 s (108 k-points) on 4 vCPUs (AMD EPYC), summing to 51 s.", "r²SCAN+rVV10 single point, 12 runs: from 11 s (24 atoms, 36 k-points, cell with vacuum) to 2.3 min (120 atoms, 6 k-points, cell with vacuum) on 16 vCPUs (AMD EPYC), summing to 10 min.", "r²SCAN+rVV10 single point with band energies, 4 runs (cell with vacuum): from 23 s (24 atoms, 36 k-points, bands at 17 k-points) to 4.5 min (120 atoms, 6 k-points, bands at 14 k-points) on 16 vCPUs (AMD EPYC), summing to 12 min.", "r²SCAN+rVV10 single point with band energies, 2 runs (12 atoms, bands at 1 k-point): 8 s (25 k-points) and 11 s (64 k-points) on 4 vCPUs (AMD EPYC).", "HSE06 single point with band energies (12 atoms, 64 k-points, bands at 2 k-points): 24 s on 16 vCPUs (AMD EPYC).", "HSE06 single point, 4 runs (cell with vacuum): from 17 s (12 atoms, 16 k-points) to 3.2 min (60 atoms, 4 k-points) on 16 vCPUs (AMD EPYC), summing to 9.0 min.", "Together these used 14 vCPU-hours.", "These runs were for 4 cuts of its faces together."]}}